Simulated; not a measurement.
{"material": "amorphous SiO₂/largely crystalline HfO₂ with an oxide layer of 75% Ge and 25% In", "family": "dipole layers between amorphous silica and largely crystalline hafnia", "design": {"dopant": "In", "codopant": "Ge", "share": 75}, "added_cations_1e14_per_cm2": {"Ge": 5.44, "In": 1.81}, "method": "Learned potentials made this structure. NEP89 quenched the two films, and PET-MAD relaxed them, and then, with every mass set to 25 u, melted the middle of the stack at 5000 K, held it at 3200 K for 4.5 ps, cooled it to 1400 K in 9 ps and then to 100 K, and relaxed it. r²SCAN at 500 eV (PAW, Γ point, dipole correction) then relaxed it for up to 12 steps, towards 0.12 eV/Å. Atoms tagged 0 stayed where the potentials put them, and those tagged 2 moved as one body. The undoped stacks' and crystalline oxides' values were calculated beforehand in the DFT code, with the same PAW files. A threshold shift is the vacuum step of a blank, which is the same stack with a layer of HfO₂, less this stack's.", "check_against_measurements": "This method missed its check: for six elements, differences between mean shifts were 0.32 V off, where 0.25 was allowed and predicting no change gives 0.44. That supports a large change's direction, and not its size. The other quantities are unchecked. No measured shift was compared for Ge. No measured shift was compared for In.", "limits": "There is no silicon channel, gate metal or fixed charge, and the layer was put at the interface by hand. The potentials have no explicit long-range electrostatics. PET-MAD's energies favour large dipoles more than r²SCAN's do, so it probably exaggerates differences between layers. The slab's free faces can set its gap. The melt's height is fixed by an assumed volume for each oxide, which the added thickness mostly repeats.", "note": "This is one small glass. Its step scatters from glass to glass by 0.6 to 1.2 V, depending on the layer, so only the mean of many is a prediction. A state's shares are as the DFT code divides it among the atoms, and another division would give other shares.", "zero_of_the_shifts": "The blank only adds HfO₂ to HfO₂, which should shift nothing, yet its vacuum step lies 0.26 ± 0.05 V from that of the stack with no layer, for an unknown cause. So the zero of these shifts is unsure by about that much, and those from the blank were mostly more negative than the measured ones. This layer's mean shift is negative from the blank and positive from the stack with no layer, so the calculation doesn't show which way it moves a threshold.", "threshold_shift_of_all_cells_V": {"mean": -0.107, "standard_error": 0.071, "cells": 124, "mean_from_the_stack_with_no_layer": 0.168}, "r2SCAN": {"vacuum_step_hafnia_less_silica_eV": -1.483, "slab_gap_eV": 3.946, "highest_filled_state_shares": {"Si": 0.0, "O": 0.95, "Hf": 0.05, "Ge": 0.0, "In": 0.0}, "lowest_empty_state_shares": {"Si": 0.02, "O": 0.6, "Hf": 0.1, "Ge": 0.14, "In": 0.15}, "threshold_shift_V": 0.003, "largest_force_left_eV_per_angstrom": 0.047, "dopants": {"Ge": {"effective_coordination_number": 3.97, "oxygen_bond_angstrom": 1.754, "share_of_its_oxygens_on_Si": 0.43, "share_of_its_oxygens_on_Hf": 0.29}, "In": {"effective_coordination_number": 4.62, "oxygen_bond_angstrom": 2.099, "share_of_its_oxygens_on_Si": 0.0, "share_of_its_oxygens_on_Hf": 0.67}}, "Si_O_Si_bridges": 43, "oxygens_on_one_Si": 10, "O_O_bonds": 0}, "structure_from_the_learned_potentials": {"cell_angstrom": [10.5, 10.5, 29.0], "elements": "Si O Si O O O O O O Si O O Si O O O Si O O O Si O O O Si O O O O O Si O Si Si Si Si Si Si O O O O O Si Si O O O Si O O Si O Si Si O O Si O Si O O O O Si O O O O O Si O O Hf O O O O O O O O Hf Hf O Hf O O Hf O O O O O O O O O Hf Hf Hf Hf Hf Hf Hf O Hf O O O O O Hf Hf Hf Hf O O O Hf O O O Hf O O O Hf O O O O O Hf Hf O O O O Hf O Hf O O Ge O O O O O O O In Ge In O O O O O Ge O Ge Ge O Ge O", "tags": "00101001100001000111111100000101000011100011011011010110011001000110111021122122111211212121211222121211122111121121221122221122221212211212122111111111111111111111111", "positions_angstrom": [[4.132, 8.754, 5.84], [2.688, 8.373, 5.138], [9.782, 8.228, 12.911], [7.721, 10.191, 6.201], [8.711, 7.921, 17.423], [3.812, 10.216, 6.448], [1.936, 1.716, 5.958], [3.92, 3.2, 9.986], [3.543, 0.676, 10.524], [5.612, 3.394, 6.552], [0.353, 2.418, 8.048], [10.269, 0.332, 6.554], [8.254, 7.881, 8.375], [9.355, 2.665, 10.226], [8.756, 3.938, 7.81], [3.432, 5.638, 8.258], [9.342, 2.672, 8.642], [1.517, 2.404, 10.345], [3.881, 8.686, 12.317], [6.013, 1.591, 10.04], [4.646, 8.245, 10.926], [5.583, 4.706, 13.152], [7.731, 3.209, 12.876], [1.427, 6.329, 9.954], [0.407, 1.832, 6.51], [3.043, 1.366, 8.228], [9.001, 9.326, 8.358], [4.945, 4.82, 6.128], [0.233, 7.231, 5.46], [0.148, 7.011, 12.239], [9.237, 6.753, 5.898], [3.586, 7.744, 9.808], [8.638, 3.799, 6.184], [2.546, 6.866, 8.883], [3.883, 5.871, 6.703], [1.753, 7.31, 5.985], [0.978, 5.833, 11.452], [10.029, 1.049, 15.745], [8.282, 8.214, 12.259], [9.83, 2.774, 5.683], [2.514, 5.866, 5.808], [5.71, 3.415, 8.156], [0.548, 0.622, 14.604], [0.729, 0.505, 13.017], [7.04, 8.724, 5.982], [7.793, 5.704, 12.006], [10.487, 9.648, 12.521], [8.46, 1.379, 8.164], [5.512, 3.11, 9.709], [5.404, 5.29, 15.975], [4.424, 7.41, 6.728], [7.462, 7.146, 11.35], [5.634, 8.903, 5.178], [6.851, 4.409, 12.177], [0.185, 2.881, 11.134], [9.16, 6.843, 7.521], [8.917, 5.226, 5.47], [2.92, 1.944, 9.739], [8.004, 7.287, 9.832], [3.354, 1.25, 6.659], [6.888, 8.104, 7.504], [0.088, 4.475, 11.355], [7.098, 3.296, 5.887], [4.581, 2.198, 6.148], [8.854, 0.055, 7.314], [2.313, 0.463, 12.791], [9.821, 10.228, 16.643], [1.863, 7.658, 7.605], [6.341, 4.071, 10.683], [5.835, 7.215, 11.327], [5.132, 0.496, 10.808], [8.114, 7.74, 5.235], [9.186, 1.537, 23.808], [6.619, 1.61, 18.498], [5.053, 0.361, 17.679], [6.377, 1.535, 23.858], [9.186, 5.04, 23.805], [8.01, 8.424, 20.089], [1.447, 3.286, 22.046], [3.942, 8.536, 23.809], [5.354, 8.716, 19.442], [1.501, 5.185, 16.707], [1.862, 5.099, 18.643], [10.481, 10.284, 23.434], [8.211, 4.273, 15.589], [4.357, 3.418, 19.799], [3.937, 1.542, 23.804], [5.479, 5.017, 20.204], [7.814, 1.537, 22.335], [6.118, 8.816, 16.21], [3.978, 6.785, 21.849], [9.588, 8.13, 14.537], [9.192, 8.538, 23.808], [6.0, 2.711, 15.108], [2.922, 8.559, 20.162], [3.934, 5.04, 23.809], [6.376, 5.035, 23.859], [3.972, 3.293, 21.849], [7.044, 4.796, 17.379], [5.231, 6.786, 23.434], [6.856, 8.565, 18.04], [2.565, 5.038, 22.333], [1.558, 1.812, 18.547], [9.221, 6.813, 19.347], [4.672, 6.754, 19.861], [6.697, 3.287, 22.045], [10.484, 6.786, 23.43], [2.943, 3.277, 18.295], [8.123, 2.989, 18.017], [7.727, 10.41, 18.289], [5.268, 1.511, 19.954], [9.223, 3.285, 21.851], [10.289, 4.278, 16.393], [9.196, 3.227, 19.722], [7.814, 5.037, 22.334], [3.965, 10.342, 19.648], [9.226, 10.285, 21.85], [1.127, 5.037, 23.856], [7.914, 1.622, 20.206], [9.163, 10.24, 19.754], [1.126, 1.535, 23.862], [6.383, 8.538, 23.86], [6.7, 10.286, 22.042], [5.226, 3.287, 23.432], [9.054, 5.436, 17.648], [0.241, 2.216, 16.65], [6.702, 6.788, 22.048], [5.234, 10.285, 23.433], [1.45, 10.287, 22.046], [3.976, 10.283, 21.852], [0.637, 6.472, 19.329], [9.226, 6.788, 21.848], [3.49, 6.374, 18.282], [2.569, 8.538, 22.335], [2.563, 1.537, 22.335], [2.734, 1.573, 20.234], [2.938, 4.971, 20.323], [1.453, 6.788, 22.04], [8.398, 5.053, 20.153], [10.477, 3.285, 23.435], [2.392, 0.03, 18.272], [7.818, 8.537, 22.336], [1.133, 8.535, 23.858], [3.538, 8.587, 16.94], [3.845, 10.245, 13.14], [10.396, 1.367, 19.584], [5.7, 3.424, 18.131], [10.428, 8.875, 19.336], [6.492, 6.545, 18.3], [2.238, 5.309, 12.324], [4.058, 10.451, 14.854], [0.939, 7.874, 16.63], [1.736, 8.46, 18.415], [4.989, 4.118, 14.686], [3.687, 6.642, 16.254], [3.291, 3.779, 14.587], [8.606, 1.54, 15.117], [5.21, 0.624, 12.441], [0.087, 1.86, 12.386], [0.373, 3.702, 18.72], [2.089, 5.028, 14.065], [2.802, 6.546, 14.51], [7.684, 2.914, 14.591], [4.65, 9.765, 16.321], [0.476, 4.459, 14.496], [9.906, 8.496, 16.229], [5.498, 9.508, 10.322]]}, "structure_after_r2SCAN": {"cell_angstrom": [10.5, 10.5, 29.0], "elements": "Si O Si O O O O O O Si O O Si O O O Si O O O Si O O O Si O O O O O Si O Si Si Si Si Si Si O O O O O Si Si O O O Si O O Si O Si Si O O Si O Si O O O O Si O O O O O Si O O Hf O O O O O O O O Hf Hf O Hf O O Hf O O O O O O O O O Hf Hf Hf Hf Hf Hf Hf O Hf O O O O O Hf Hf Hf Hf O O O Hf O O O Hf O O O Hf O O O O O Hf Hf O O O O Hf O Hf O O Ge O O O O O O O In Ge In O O O O O Ge O Ge Ge O Ge O", "tags": "00101001100001000111111100000101000011100011011011010110011001000110111021122122111211212121211222121211122111121121221122221122221212211212122111111111111111111111111", "positions_angstrom": [[4.132, 8.754, 5.84], [2.688, 8.373, 5.138], [9.799, 8.236, 12.878], [7.721, 10.191, 6.201], [8.788, 7.912, 17.371], [3.812, 10.216, 6.448], [1.936, 1.716, 5.958], [3.967, 3.155, 10.025], [3.59, 0.626, 10.486], [5.612, 3.394, 6.552], [0.353, 2.418, 8.048], [10.269, 0.332, 6.554], [8.254, 7.881, 8.375], [9.388, 2.664, 10.225], [8.756, 3.938, 7.81], [3.432, 5.638, 8.258], [9.342, 2.672, 8.642], [1.549, 2.368, 10.347], [3.939, 8.679, 12.31], [6.054, 1.555, 9.996], [4.678, 8.214, 10.917], [5.683, 4.697, 13.115], [7.829, 3.198, 12.826], [1.409, 6.34, 9.932], [0.407, 1.832, 6.51], [3.043, 1.366, 8.228], [9.001, 9.326, 8.358], [4.945, 4.82, 6.128], [0.233, 7.231, 5.46], [0.151, 7.005, 12.22], [9.237, 6.753, 5.898], [3.597, 7.728, 9.812], [8.638, 3.799, 6.184], [2.546, 6.866, 8.883], [3.883, 5.871, 6.703], [1.753, 7.31, 5.985], [0.996, 5.84, 11.434], [10.115, 1.044, 15.704], [8.289, 8.222, 12.249], [9.83, 2.774, 5.683], [2.514, 5.866, 5.808], [5.71, 3.415, 8.156], [0.632, 0.564, 14.58], [0.779, 0.483, 12.986], [7.04, 8.724, 5.982], [7.863, 5.695, 11.963], [10.521, 9.643, 12.475], [8.46, 1.379, 8.164], [5.55, 3.079, 9.703], [5.51, 5.26, 15.928], [4.424, 7.41, 6.728], [7.488, 7.14, 11.342], [5.634, 8.903, 5.178], [6.939, 4.391, 12.132], [0.222, 2.863, 11.132], [9.16, 6.843, 7.521], [8.917, 5.226, 5.47], [2.954, 1.914, 9.747], [8.02, 7.29, 9.828], [3.354, 1.25, 6.659], [6.888, 8.104, 7.504], [0.149, 4.455, 11.359], [7.098, 3.296, 5.887], [4.581, 2.198, 6.148], [8.854, 0.055, 7.314], [2.359, 0.452, 12.74], [9.889, 10.242, 16.627], [1.863, 7.658, 7.605], [6.415, 4.036, 10.651], [5.862, 7.18, 11.322], [5.18, 0.458, 10.771], [8.114, 7.74, 5.235], [9.309, 1.534, 23.762], [6.709, 1.6, 18.45], [5.122, 0.375, 17.622], [6.5, 1.531, 23.812], [9.31, 5.036, 23.759], [8.113, 8.419, 20.043], [1.57, 3.282, 22.0], [4.065, 8.532, 23.763], [5.449, 8.717, 19.394], [1.617, 5.187, 16.665], [1.967, 5.094, 18.6], [10.604, 10.28, 23.388], [8.311, 4.25, 15.538], [4.463, 3.408, 19.753], [4.06, 1.538, 23.758], [5.588, 5.007, 20.16], [7.937, 1.533, 22.289], [6.182, 8.819, 16.164], [4.101, 6.782, 21.803], [9.612, 8.158, 14.503], [9.316, 8.534, 23.762], [6.094, 2.688, 15.06], [3.017, 8.56, 20.113], [4.057, 5.036, 23.763], [6.499, 5.032, 23.813], [4.095, 3.289, 21.803], [7.145, 4.787, 17.333], [5.354, 6.783, 23.389], [6.938, 8.555, 17.983], [2.688, 5.034, 22.287], [1.656, 1.806, 18.501], [9.326, 6.814, 19.3], [4.781, 6.737, 19.815], [6.82, 3.283, 21.999], [10.607, 6.783, 23.384], [3.04, 3.273, 18.259], [8.221, 2.976, 17.966], [7.8, 10.397, 18.251], [5.368, 1.497, 19.909], [9.346, 3.282, 21.805], [10.398, 4.295, 16.336], [9.294, 3.219, 19.663], [7.937, 5.033, 22.288], [4.06, 10.334, 19.598], [9.349, 10.281, 21.805], [1.25, 5.033, 23.81], [8.012, 1.62, 20.158], [9.253, 10.236, 19.704], [1.25, 1.532, 23.816], [6.506, 8.534, 23.814], [6.823, 10.282, 21.996], [5.349, 3.283, 23.386], [9.151, 5.431, 17.601], [0.332, 2.226, 16.582], [6.825, 6.784, 22.002], [5.357, 10.281, 23.387], [1.573, 10.283, 22.0], [4.1, 10.28, 21.806], [0.742, 6.481, 19.26], [9.35, 6.784, 21.802], [3.598, 6.371, 18.235], [2.692, 8.534, 22.289], [2.686, 1.533, 22.289], [2.832, 1.571, 20.183], [3.058, 4.985, 20.273], [1.576, 6.785, 21.994], [8.512, 5.046, 20.106], [10.6, 3.282, 23.389], [2.48, 0.029, 18.22], [7.941, 8.533, 22.29], [1.256, 8.531, 23.812], [3.613, 8.585, 16.884], [3.894, 10.248, 13.105], [10.489, 1.364, 19.528], [5.802, 3.423, 18.102], [10.522, 8.88, 19.278], [6.586, 6.536, 18.253], [2.296, 5.371, 12.275], [4.113, 10.472, 14.816], [1.012, 7.891, 16.561], [1.829, 8.454, 18.351], [5.083, 4.095, 14.635], [3.819, 6.636, 16.215], [3.382, 3.781, 14.508], [8.698, 1.52, 15.051], [5.257, 0.618, 12.399], [0.126, 1.848, 12.39], [0.478, 3.702, 18.677], [2.195, 5.057, 14.011], [2.934, 6.554, 14.471], [7.777, 2.897, 14.538], [4.717, 9.775, 16.273], [0.577, 4.508, 14.444], [9.977, 8.513, 16.184], [5.545, 9.464, 10.303]]}, "run_times": ["melt and quench of 2 cells with the learned potential PET-MAD, 64 runs (167 atoms): 2,345 to 8,513 s each on 4 vCPUs (AMD EPYC, Intel Xeon).", "r²SCAN relaxation, 126 runs (167 atoms): 116 to 744 s each on 16 vCPUs (AMD EPYC, Intel Xeon).", "HSE06 single point, 4 runs (167 atoms): 436 to 985 s each on 16 vCPUs (AMD EPYC, Intel Xeon).", "r²SCAN relaxation (167 atoms): 988 s on 16 vCPUs (Intel Xeon)."]}